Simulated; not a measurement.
{"fragment": "HCHO", "formula": "CH2O", "covered_by": "hfac*, 3 in the cell, or 1.9 a nm²", "abbreviations": {"hfac": "hexafluoroacetylacetonate, C5HO2F6"}, "face": "Ir(111)", "about": "Part of a network of reactions for the thermal atomic layer deposition of Ir on itself. The slab was cut from the crystal at rev-vdW-DF2's lattice (a = 3.859 Å), and is 11.1 Å thick, with its lowest 67% of atoms held. In rev-vdW-DF2's tests of this slab with Cl, CO and an adatom, a finer k-mesh than the energies' moved an energy of adsorption by up to 0.02 eV (1.0%), a wider cell (where the site was the same) by 0.05 eV (2.3%), and more held layers by 0.06 eV (2.9%), where the percentages are of those energies' mean size.", "method": "Plane-wave PAW DFT in our DFT code. rev-vdW-DF2 made the structures and vibrations, from starts that learned potentials proposed, and r²SCAN+rVV10, optB88-vdW and RPBE are single points on those structures. optB88-vdW is close kin to rev-vdW-DF2, so their agreement shows little. RPBE has no dispersion, so it binds large fragments too weakly, to the slab and to each other. A star marks what is adsorbed. Energies are electronic, with no zero-point energy unless they say so. PET-MAD ran with D3 dispersion. The slab is Ir150, with its lowest 100 atoms held, in a cell of 1.61 nm² by 30 Å, with a dipole correction. Its k-mesh is 2×2 shifted for structures and 3×3 shifted for energies, which are extrapolated from a Gaussian smearing of 0.2 eV. Each energy had a search for lower electronic states. rev-vdW-DF2's also tested for a magnet, and the other methods have spin only where it found one. In a bond or a structure the slab's atoms are marked (s) and the layer's (l), and z is from the slab's highest atom under the layer alone. Atoms count as bonded within 1.22 times the sum of their covalent radii plus 0.1 Å, and hollows of different stacking aren't told apart. Wavenumbers are with the slab held still, so by the reduced mass the stretch of a bond to one of its atoms is too low, by up to about half where that atom is much the lighter. The layer is held still too, so the stretch of a heavy atom's bond to one of its light atoms can be several times too low. The layer's copies are spectators, and whatever the equation names is added to them. Every structure has that same count, which stay whole on the slab but are arranged anew, and its energy is taken against the layer alone, as its own search arranged it, which needn't be the lowest way. What is added can squeeze the spectators into the rest of a small cell, which can cost more than on a wide face at this coverage. Only a metal atom that is added, bare or in a complex, may bond to spectators, and not if one of its ligands is their like. Any other bond to one counts as another species, and so as another step. Whether such a layer would form, or last at a process's temperature, isn't tested here.", "the_layer_alone_in_rev-vdW-DF2": {"copies_by_their_bonds": {"C to 1 Ir (×2); O to 1 Ir (×2)": 3}}, "known_errors": ["Against 9 binding energies of H, O and small molecules on Ru, Rh and Ir, derived from measurements, the mean absolute error was 0.33 eV (29% of the mean size) in rev-vdW-DF2, 0.49 (43%) in r²SCAN+rVV10, 0.33 (29%) in optB88-vdW and 0.29 (25%) in RPBE. In rev-vdW-DF2, all of them were too strong. RPBE's error is mostly that of NH₃ and two alkanes, which it binds too weakly or not at all. In rev-vdW-DF2, 7 differences between them of over 0.2 eV (0.61 on average) were 25% off, and 100% had the right sign. So rev-vdW-DF2 missed our pass mark (0.2 eV and 25%, with differences under 50% off and 85% right in sign). Trends between faces are barely tested. No measured case had a halogen, a precursor or a large ligand, or was on Mo or a compound.", "That check is of clean faces. Among spectators only two values were checked, water's binding among O on Ru and CO's barrier to burning among O on Rh (with 0.44 of a layer, against the measured 0.5), and the mean absolute error was 0.18 eV (20% of the mean size) in rev-vdW-DF2, 0.33 (37%) in r²SCAN+rVV10, 0.18 (21%) in optB88-vdW and 0.27 (30%) in RPBE. These are too few for a pass.", "A lower arrangement may exist. A fragment that is no step's reactant has seldom had such a start.", "Of 161 random states and tops on covered faces, a search twice as long from another seed found one lower by over 0.1 eV for 29 (18%), by 1.12 eV at most, and only a higher one for 25. It found one for 1 of the 2 that had none.", "In 14 random cases with no spin in the narrower cells, VASP's r²SCAN+rVV10 gave the saddles' heights over their two ends within 0.008 eV of this program's on average (1.0% of their mean size), and 0.04 eV at worst."], "search": "The learned potential PET-MAD relaxed 73 starts, and then 32 changes to the lowest. Some were set aside, as it broke up (5 starts). Another learned potential relaxed the lowest again. DFT relaxed 4 of the proposed structures.", "reaction": "HCHO(g) → HCHO*", "its_energy_eV": {"covered": {"rev-vdW-DF2": -1.05, "r²SCAN+rVV10": -1.31, "optB88-vdW": -1.03, "RPBE": -0.05, "range": "1.26 eV, 147% of their mean size (0.28 eV without RPBE)", "signs": "agree"}, "clean": {"rev-vdW-DF2": -1.08, "r²SCAN+rVV10": -1.33, "optB88-vdW": -1.03, "RPBE": -0.27}}, "rise_from_the_clean_face_eV": {"rev-vdW-DF2": 0.03, "r²SCAN+rVV10": 0.02, "optB88-vdW": 0.0, "RPBE": 0.21, "range": "0.21 eV, of values near zero (0.03 eV without RPBE)", "signs": "too near zero to tell"}, "in_rev-vdW-DF2": {"bonded": "C to 1 Ir; O to 2 Ir", "bonded_on_the_clean_face": "C to 1 Ir; O to 2 Ir", "bonds_to_the_slab_Å": {"C1–Ir(s)": [2.11], "O4–Ir(s)": [2.17, 2.17]}, "own_bonds_Å": {"C1–H2": 1.1, "C1–H3": 1.1, "C1–O4": 1.42}, "bader_charge_e": -0.39, "bader_charges_e": {"C1": 0.35, "H2": 0.07, "H3": 0.07, "O4": -0.87}, "work_function_eV": {"the_layer_alone": 6.14, "with_it": 6.06}, "wavenumbers_cm-1": "168 253 302 399 538 734 889 1129 1145 1406 2943 3028", "to_the_nearest_spectators_Å": ["C1–F(l) 2.91", "O4–F(l) 3.24", "O4–F(l) 3.32"], "structure_Å": "C1 0.00 0.00 1.91; H2 0.91 -0.27 2.46; H3 -0.92 -0.27 2.45; O4 0.01 1.39 1.62; Ir(s) 0.01 -0.82 -0.03; Ir(s) -1.33 1.60 -0.08; Ir(s) 1.36 1.60 -0.07; F(l) -0.21 -2.65 3.09; F(l) -2.70 2.57 2.96; F(l) 2.93 2.24 2.95"}, "notes": ["Some of the clean face's values are from a cell of another width."], "doubts": ["Some of these results are doubtful; see the notes after them."], "notes_on_the_results": {"doubts": ["In rev-vdW-DF2 1 of 3 starts of HCHO* on the clean face didn't stay as they were. The lowest of those became HCO* + H*, 0.55 eV below the given state, which may be short-lived."]}, "run_times": ["a search for a fragment's layers with the learned potential PET-MAD (234 atoms): 5,997 s on 16 vCPUs (AMD EPYC).", "anneals by molecular dynamics, and relaxations with a learned potential, and not DFT (192 atoms): 169 s on one shared H100.", "relaxations with a learned potential, and not DFT, 2 runs (192 to 196 atoms): 1 to 3 s each on one shared H100.", "rev-vdW-DF2 relaxation of a slab in our DFT code, 8 runs (192 to 196 atoms): 476 to 1,540 s each on 16 vCPUs (AMD EPYC, Intel Xeon).", "a run of our DFT code that needed more memory, 3 runs (192 to 196 atoms): 279 to 481 s each on 16 vCPUs (AMD EPYC).", "a run of our DFT code that needed more memory (192 atoms): 1,212 s on 32 vCPUs (AMD EPYC).", "rev-vdW-DF2 single point on a slab in our DFT code, with a search for lower electronic states (192 atoms): 1,584 s on 60 vCPUs (Intel Xeon).", "a search for a fragment's poses with the learned potential PET-MAD (154 atoms): 419 s on 16 vCPUs (AMD EPYC).", "a search for a fragment's poses among spectators with the learned potential PET-MAD (196 atoms): 994 s on 16 vCPUs (AMD EPYC).", "rev-vdW-DF2 single point on a slab in our DFT code, with a search for lower electronic states, 2 runs (192 to 196 atoms): 805 to 1,171 s each on 32 vCPUs (AMD EPYC).", "r²SCAN+rVV10 single point on a slab in our DFT code, with a search for lower electronic states, 2 runs (192 to 196 atoms): 876 to 1,039 s each on 16 vCPUs (AMD EPYC).", "optB88-vdW single point on a slab in our DFT code, with a search for lower electronic states, 2 runs (192 to 196 atoms): 324 to 357 s each on 16 vCPUs (AMD EPYC, Intel Xeon).", "RPBE single point on a slab in our DFT code, with a search for lower electronic states, 2 runs (192 to 196 atoms): 210 to 304 s each on 16 vCPUs (AMD EPYC).", "rev-vdW-DF2 single point on a slab in our DFT code, with a search for lower electronic states (192 atoms): 203 s on 16 vCPUs (AMD EPYC).", "rev-vdW-DF2 force constants of an adsorbate by finite differences in our DFT code (196 atoms): 4,960 s on 16 vCPUs (Intel Xeon)."]}